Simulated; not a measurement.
{"formula": "ZrCrP", "space_group": "I4/mmm", "property": "Bader charges", "method": {"name": "r²SCAN, with Bader's analysis of the density", "program": "our DFT code", "known_error": "In our tests on over 100 crystals, our DFT code's and VASP's mean charges of an element differed by 0.01 e in the median, and by about 0.3 e at most, in perchlorates, where our DFT code's match a calculation with all the electrons."}, "notes": ["A Bader charge is not an oxidation state: in a salt it's usually smaller, and in an alloy it also counts how the atoms share the space.", "Our own script averages the atoms' charges, and gives any maximum of the density on a bond between two like atoms of a non-metal or metalloid to those atoms.", "Electrons between the atoms, as in an electride, count as an atom's unless the density has a maximum there.", "The remaining notes are on the crystal's structure and ground state.", "r²SCAN puts the magnetic metals Cr, Fe and Co too low in energy beside many of their compounds, so one that has been made can seem unstable, most of all where that element is among its competing phases.", "r²SCAN can give a metal moments that are too large, or that the real one lacks, and can choose the wrong order.", "r²SCAN's large moments on Cr made several metals' volumes over 5% too large in our tests."], "caution": "The crystal's structure or ground state is in some doubt; see the notes after the results.", "structure": {"cell": {"a": 3.69, "c": 13.632}, "sites": [["Zr", "4e", 0, 0, 0.1746], ["Cr", "4c", 0, 0.5, 0], ["P", "4e", 0, 0, 0.3764]], "relaxed_in": "r²SCAN", "starting_structure": "a calculated one from the Alexandria database"}, "values": {"mean_charges_e": {"Zr": 1.39, "Cr": 0.47, "P": -1.86}, "mean_basin_volumes_Å3": {"Zr": 14.6, "Cr": 11.6, "P": 20.1}}, "ground_state": {"method": "r²SCAN", "program": "our DFT code", "energy_above_hull_meV_per_atom": 56, "magnetic_order": "antiferromagnetic"}, "notes_on_the_results": {"notes": ["The remaining notes are on the crystal's structure and ground state.", "The crystal's relaxation began in space group Fmm2 with 6 atoms in the primitive cell, and ended within 0.03 Å of the higher symmetry of space group I4/mmm.", "Another structure of this formula, one from the Materials Project in space group Pnma, lies 34 meV per atom below the crystal."]}, "run_times": {"this_property": ["Our DFT code, r²SCAN single point with Bader charges (6 atoms, 1,024 k-points, spin-polarised): 12 s on 16 vCPUs (AMD EPYC)."]}}